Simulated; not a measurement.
{"formula": "K2Ni3Te4", "space_group": "Fmmm", "property": "refractive index and optical absorption", "method": {"name": "r²SCAN+rVV10 by independent particles, moved to HSE06's gap, without excitons, local fields, phonons or spin–orbit coupling", "program": "dft"}, "notes": ["The onsets share the error of HSE06's gap. In our tests on eight compounds of Cr, Fe, Co or Ni without moments, HSE06's gap was always wider than the measured one, by 0.5 to 2.3 eV, about as much as it lay above plain r²SCAN's.", "Coordinates of k are in the reciprocal axes of the conventional cell.", "The remaining notes are on the crystal's structure and ground state.", "Without spin–orbit coupling, a narrow gap in r²SCAN+rVV10 of a compound of Sb, Te, Hg or Tl can be too wide as well as too narrow."], "caution": "Some of these results are doubtful; see the notes after them.", "values": {"refractive_index_at_long_wavelengths": 3.0, "electronic_permittivity": 9.01, "refractive_index_at_589_nm": 3.85, "refractive_index_at_589_nm_by_polarisation": {"along a": 3.99, "along b": 4.06, "along c": 3.67}, "birefringence_at_long_wavelengths": 0.104, "birefringence_at_589_nm": 0.392, "abbe_number": null, "onset_of_direct_absorption_at_1_per_μm_eV": 1.58, "onset_above_band_gap_eV": 0.66, "onset_of_direct_absorption_at_10_per_μm_eV": 1.96, "direct_absorption_at_589_nm_per_μm": 17, "efficiency_of_an_ideal_solar_cell_0.5_μm_thick_by_direct_absorption_percent": 16.2}, "structure": {"cell": {"a": 6.317, "b": 11.366, "c": 13.495}, "sites": [["K", "8i", 0, 0, 0.3608], ["Ni", "4a", 0, 0, 0], ["Ni", "8e", 0.25, 0.25, 0], ["Te", "16m", 0, 0.1629, 0.1229]], "relaxed_in": "r²SCAN+rVV10", "starting_structure": "a calculated one from the Alexandria database"}, "ground_state": {"method": "r²SCAN+rVV10", "program": "dft", "energy_above_hull_meV_per_atom": 51, "magnetic_order": "none"}, "notes_on_the_results": {"notes": ["The shift to HSE06's gap, of 0.87 eV, is probably set by d or f levels. It would then be false for the other transitions, and this spectrum far from the real one.", "Every transition is moved up by 0.87 eV, which makes the least direct gap 1.27 eV, as in HSE06. The band gap in HSE06 is 0.92 eV, and without phonons nothing is absorbed between the two.", "The transition across r²SCAN+rVV10's least direct gap, at a point near k = (0.64, 0, 0), is weak: its Kane energy 2|p|²/m is 0.02 eV, as a mean over polarisations (0.00 along a, 0.00 along b and 0.07 along c). The first transition at that point whose mean Kane energy is 1 eV or more lies 1.65 eV higher.", "Direct absorption that is under 1 per μm, but can still matter in a thick piece, begins at the least direct gap of 1.27 eV.", "Some polarisation reaches 1 per μm at 1.44 eV, and at 1.90 eV all of them do, a spread of 0.47 eV. By axis, it is first reached at 1.90 eV along a, 1.67 eV along b and 1.44 eV along c.", "Up to 8 eV, the mean ε₂, smoothed by 0.1 eV, has 5 peaks, of which the lowest in energy and the most prominent are 13 at 2.5 eV, 10 at 3.2 eV, 7.2 at 5.3 eV and 6.2 at 6.5 eV.", "Light of 589 nm lies above the direct gap, so the index there is the real part of a complex one, which we haven't tested and which can change fast with the wavelength. The mean index doesn't rise from 656 nm to 486, where it is 3.95 and 3.26, so it has no Abbe number.", "Sunlight (AM1.5G) offers 52.1 mA/cm² above the band gap of 0.92 eV, of which a film 500 nm thick on a mirror, with no reflection at its front, absorbs 28.6 by direct transitions. With only the radiative loss of a perfect absorber with that gap, a film's efficiency would be 16.2%. With so indirect a gap a real film also absorbs with a phonon's help, as silicon does, and could be far more efficient. That is as uncertain as the absorption near the edge.", "The shift exceeds the gap that it corrects, so the strength of the absorption near the edge is uncertain. If p, d or f levels of Te form a band edge, spin–orbit coupling mixes them, which can brighten a weak or forbidden transition, though not one that parity forbids, and can shrink the spread between polarisations."], "on_the_method": {"known_error": "In our test on pyrite, in which so large a shift was set by d levels, this method put the edge of absorption over 1 eV too high."}}, "run_times": {"this_property": ["HSE06 single point with band energies (9 atoms, 81 k-points, bands at 9 k-points): 35 s on 16 vCPUs (Intel Xeon).", "HSE06 single point (9 atoms, 81 k-points): 25 s on 16 vCPUs (Intel Xeon).", "r²SCAN+rVV10 single point with independent-particle optics (9 atoms, 160 k-points, 80-point k-mesh for the optics, 127 bands, k·p interpolation between the k-points): 2.1 min on 4 vCPUs (Intel Xeon).", "r²SCAN+rVV10 single point with independent-particle optics (9 atoms, 160 k-points, 1 k-point for the optics, 28 empty bands): 70 s on 4 vCPUs (Intel Xeon).", "Together these used 29 vCPU-minutes."]}}